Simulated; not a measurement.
{"formula": "C12H10O2", "space_group": "P2_1/c", "property": "spin–orbit splittings at the band edges", "method": {"name": "r²SCAN with spin–orbit coupling", "program": "dft", "known_error": "In our tests on 11 semiconductors with no atom heavier than tellurium, r²SCAN's split-off energies were typically 5% under the measured ones (in Carrier and Wei, arXiv:cond-mat/0403409), while its gaps are usually too narrow, and its spin splittings have had only one test against measurement (Sakano et al., arXiv:1205.3005)."}, "notes": ["The bands, and so the gap, were made self-consistent with spin–orbit coupling, with no atom moved.", "The crystal has an inversion, which with time reversal keeps every level twofold, so no band's spins are split.", "The remaining notes are on the crystal's structure and ground state.", "In a crystal of molecules, the gap in r²SCAN+rVV10 was typically 35 to 45% narrower than by G₀W₀ in our tests."], "values": {"r²SCAN_gap_without_the_coupling_eV": 2.55, "r²SCAN_gap_with_the_coupling_eV": 2.55, "valence_top_at": "Γ", "conduction_bottom_at": "Γ", "valence_spin_splitting_meV": 0, "valence_spin_splitting_coefficient_α_eV_Å": 0, "conduction_spin_splitting_meV": 0, "conduction_spin_splitting_coefficient_α_eV_Å": 0}, "structure": {"cell": {"a": 9.013, "b": 5.828, "c": 9.207, "beta": 106.09}, "sites": [["C", "4e", 0.0209, 0.1882, 0.4136], ["C", "4e", 0.1286, 0.6191, 0.0881], ["C", "4e", 0.1491, 0.0714, 0.5009], ["C", "4e", 0.2596, 0.7367, 0.1774], ["C", "4e", 0.3204, 0.186, 0.9183], ["C", "4e", 0.3736, 0.6674, 0.7534], ["H", "4e", 0.0333, 0.1655, 0.8456], ["H", "4e", 0.2691, 0.2257, 0.7989], ["H", "4e", 0.2731, 0.0263, 0.9484], ["H", "4e", 0.4449, 0.1704, 0.9401], ["H", "4e", 0.4756, 0.584, 0.8194], ["O", "4e", 0.2967, 0.1292, 0.5109]], "relaxed_in": "r²SCAN+rVV10", "starting_structure": "a measured one from the Crystallography Open Database"}, "ground_state": {"method": "r²SCAN+rVV10", "program": "dft", "energy_above_hull_meV_per_atom": 387, "magnetic_order": "none"}, "notes_on_the_results": {"notes": ["Without the coupling, neither edge is a threefold level that lies clear of the other bands, so no split-off energy is given.", "The remaining notes are on the crystal's structure and ground state.", "Its volume ends 6% smaller than in the measured structure from which it began. The calculation leaves out thermal and zero-point expansion."]}, "run_times": {"this_property": ["r²SCAN single point, 2 runs (48 atoms): 4 s (24 k-points) and 14 s (80 k-points) on 16 vCPUs (Intel Xeon).", "r²SCAN single point with band energies, 2 runs (48 atoms, 24 k-points): 9 s (bands at 5 k-points) and 20 s (bands at 61 k-points) on 16 vCPUs (Intel Xeon).", "r²SCAN+SOC single point with band energies (48 atoms, 24 k-points, with a search for the band edges over many further k-points): 18 s on 16 vCPUs (Intel Xeon).", "Together these used 17 vCPU-minutes."]}}